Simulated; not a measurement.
{"formula": "BaMg2Ga2", "space_group": "I4/mmm", "property": "plasma frequency and Fermi velocity", "method": {"name": "r²SCAN", "program": "The DFT code and BoltzTraP2 26.3.1", "known_error": "In our tests on 28 metals, its plasma frequencies missed the measured ones by 13% in the median and were mostly too high, most of all in the magnets Fe and FeSn, at 1.7 and 2.6 times the measured."}, "notes": ["BoltzTraP2 interpolated the bands from 153 irreducible k-points. The sums over the Fermi surface are at 300 K, without spin–orbit coupling. The plasma frequency is Drude's, unscreened. All electrons are taken to have one mean free path λ, which isn't calculated. Correlations that make electrons heavier are left out."], "values": {"plasma_frequency_eV": 4.67, "rms_fermi_velocity_1e5_m_per_s": 7.06, "resistivity_times_mean_free_path_1e-16_ohm_m2": 16.6, "lowest_plasma_frequency_eV": 4.17, "highest_plasma_frequency_eV": 5.53, "resistivity_times_mean_free_path_along_best_axis_1e-16_ohm_m2": 13.2, "resistivity_times_mean_free_path_along_worst_axis_1e-16_ohm_m2": 19.0}, "structure": {"cell": {"a": 4.722, "c": 11.565}, "sites": [["Ba", "2a", 0, 0, 0], ["Mg", "4d", 0, 0.5, 0.25], ["Ga", "4e", 0, 0, 0.3894]], "relaxed_in": "r²SCAN", "starting_structure": "a calculated one from the Open Quantum Materials Database"}, "ground_state": {"method": "r²SCAN", "program": "dft", "energy_above_hull_meV_per_atom": 0, "magnetic_order": "none"}, "notes_on_the_results": {"notes": ["The plasma frequency is 4.17 eV in the ab plane and 5.53 along c, with a root mean square of 4.67. On their own k-mesh, these sums have 0.43 states per eV and atom at the Fermi level.", "The resistivity times λ is 19.0 × 10⁻¹⁶ Ω m² in the ab plane and 13.2 along c, with a harmonic mean of 16.6."]}, "run_times": {"this_property": ["r²SCAN single point with band energies, 3 runs (5 atoms, 400 k-points): from 12 s (bands at 65 k-points) to 18 s (bands at 320 k-points) on 4 vCPUs (AMD EPYC), summing to 45 s.", "BoltzTraP2, band interpolation and Boltzmann transport, 2 runs (5 atoms, 3 bands): 8 s (65 irreducible k-points) and 8 s (153 irreducible k-points) on 4 vCPUs (AMD EPYC).", "Together these used 4.1 vCPU-minutes."]}}